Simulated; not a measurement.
{"formula": "RaMnOsO6", "space_group": "C2", "property": "Mössbauer parameters", "of": {"nucleus": "189Os"}, "method": {"name": "r²SCAN", "program": "dft", "known_error": "These runs use the DFT code's usual PAW data, as the ground state did."}, "notes": ["The parameters are for atoms at rest. Velocities are for the γ ray of 36.2 keV. They are calculated without the U, on the structure and in the magnetic order that r²SCAN+U gave. The coupling is eQVzz, for the ground level's tabulated quadrupole moment Q of +860 mb (Stone, IAEA, INDC(NDS)-0833, 2021).", "The hyperfine field rests on the calculated magnetic order, leaves out its orbital and dipolar parts, which can be as large, and isn't given as a value. It has hardly been tested at this nucleus, and may be several times off.", "The isomer shift is against a source of ¹⁸⁹Ir, from the density at the nucleus by a straight line that is fitted to the measured shifts of 5 sites. So few sites, none of them in an alloy, make the known error itself unsure, and three of them are complex ions, which we calculated in salts of our own choice. We haven't compared this nucleus's calculated couplings with measured ones.", "Spin–orbit coupling is left out, which can move the gradients at and beside Os. In our tests it moved some heavy elements' by next to nothing, and Bi's in Bi₂Se₃ by over half.", "The gradients are those of the magnetic state, whose order, uneven filling of the orbitals or slight distortion can give a site a gradient or an asymmetry that the structure's symmetry forbids.", "The gradient at Os depends on how its open d shell is filled, which spin–orbit coupling, left out here, can change. In our tests on four salts of Fe with nearly degenerate d orbitals, the splittings were mostly 1.6 to 3 times too large.", "The remaining notes are on the crystal's structure and ground state.", "Nearly all the compounds of Ra from which the hull is built are copies of like elements' compounds, so a missing competing phase is likelier than usual.", "The magnetic orders were compared without spin–orbit coupling, which is strong on Os, and can change which is lowest.", "r²SCAN+U can choose the wrong magnetic order, or give one to a crystal that really has none."], "caution": "The crystal's structure or ground state is in some doubt; see the notes after the results.", "values": {"sites": {"Os": {"isomer_shift_mm_per_s": -0.96, "quadrupole_coupling_mm_per_s": -12.91, "Vzz_1e21_V_per_m2": -18.1, "asymmetry": 0.14, "Vzz_axis": "at 77° to its shortest bond (to O)", "contact_hyperfine_field_T": null}}}, "structure": {"cell": {"a": 5.2, "b": 8.799, "c": 5.881, "beta": 91.26}, "sites": [["Ra", "2a", 0, 0, 0], ["Mn", "2b", 0, 0.6713, 0.5], ["Os", "2b", 0, 0.332, 0.5], ["O", "4c", 0.1108, 0.5048, 0.6788], ["O", "4c", 0.1949, 0.8077, 0.6817], ["O", "4c", 0.2036, 0.203, 0.6843]], "relaxed_in": "r²SCAN+U (U = 1.7 eV on Mn)", "starting_structure": "a guess, made by putting other elements into another crystal's structure, with its cell estimated from like compounds, by learned potentials and a fit to DFT's volumes"}, "ground_state": {"method": "r²SCAN+U", "program": "dft", "energy_above_hull_meV_per_atom": 0, "magnetic_order": "antiferromagnetic", "kind_of_order_is_decided_in_this_method": false}, "notes_on_the_results": {"notes": ["At Os the calculation gives a contact hyperfine field of size 87.1 T.", "By Löwdin's projections in the DFT code, Os's d orbitals hold 5.59 electrons, and dxy + dx²−y² − (dxz + dyz)/2 − dz² is −0.29, with z along the axis of Vzz. These counts move charge from anions to cations, so they compare only between sites with like neighbours, and to about 0.03 electron. A positive imbalance makes Vzz more positive, but uneven p orbitals, which aren't counted, often outweigh it.", "The remaining notes are on the crystal's structure and ground state.", "The crystal's relaxation began in space group P1 with 9 atoms in the primitive cell, and ended within 0.03 Å of the higher symmetry of space group C2.", "The magnetic order is undecided, since the lowest states are too close to rank with confidence.", "The gap depends on the order: in r²SCAN+U and on the same k-points, another state, with a net moment of 1.0 μB per formula unit, has a gap that is 0.13 eV narrower.", "The electrons with a U may settle in several states, and this is the lowest that a search found in this cell.", "The crystal has moments on Os, which has no U, and in our tests on such compounds the gap in r²SCAN+U was typically a third of HSE06's."]}, "run_times": {"this_property": ["r²SCAN single point with electric field gradients (18 atoms, 168 k-points, spin-polarised): 56 s on 16 vCPUs (Intel Xeon).", "r²SCAN single point, 3 runs (18 atoms, spin-polarised): from 33 s (40 k-points) to 3.1 min (168 k-points) on 16 vCPUs (Intel Xeon), summing to 6.6 min.", "Together these used 2.0 vCPU-hours."]}}